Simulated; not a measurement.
{"formula": "NaCdGe", "space_group": "Imm2", "property": "relaxed structure and formation energy", "method": {"name": "r²SCAN", "program": "dft", "known_error": "On alloys and other crystals with few anions or none in our tests, it missed measured formation enthalpies by 0.05 eV per atom and volumes by 1.5% on average. Its competing phases and elements may have used any of our builds. Put on one zero, their energies agreed within 0.13 meV per atom in nine of ten, but about one magnetic run in fifty ended in another state."}, "notes": ["A learned potential took the relaxation's first steps, and DFT finished it. No distortion of lower symmetry was looked for, except any that an order of spins or orbitals brings, so the crystal may be unstable against one.", "The hull is built from a list of measured and predicted phases of these elements, in the same method. Most of those were relaxed by a learned potential and then loosely by DFT, which in a few left the potential's cell as it was.", "The states at the Fermi level are averaged over about 0.1 eV.", "A label such as Na1 counts that element's sites, in the structure's order.", "The formation energy is relative to bcc Na, hcp Cd and diamond Ge."], "caution": "Some of these results are doubtful; see the notes after them.", "values": {"formation_energy_eV_per_atom": -0.138, "energy_above_hull_meV_per_atom": 17, "cohesive_energy_eV_per_atom": 2.15, "band_gap_eV": 0.0, "states_at_fermi_level_per_eV_per_atom": 0.26, "unenhanced_sommerfeld_coefficient_mJ_per_K2_per_mol_of_atoms": 0.62, "density_g_per_cm3": 5.14, "volume_Å3_per_atom": 22.41, "magnetic_order": "none", "dimensions_of_bonding": 3, "is_polar": true, "nearest_neighbours_Å": {"Ge–Ge": 2.65, "Cd–Ge": 2.74, "Na–Cd": 3.14, "Na–Ge": 3.17}, "neighbours": {"Na1": "6 Ge (4 at 3.17 and 2 at 3.26 Å), 6 Cd (4 at 3.21 and 2 at 3.43 Å) and 2 Na at 3.58 Å", "Na2": "6 Cd (2 at 3.14 and 4 at 3.25 Å), 6 Ge (2 at 3.24 and 4 at 3.41 Å) and 2 Na at 3.58 Å", "Cd": "3 Ge at 2.74 Å, 6 Na at 3.14 to 3.43 Å and 1 Cd at 3.20 Å", "Ge": "1 Ge at 2.65 Å, 3 Cd at 2.74 Å and 6 Na at 3.17 to 3.41 Å"}, "lowest_mixture_of_other_formulas": [{"formula": "NaGe", "space_group": "P2_1/c", "share_of_atoms": 0.545, "formation_energy_eV_per_atom": -0.212, "structure_is_from": "the Materials Project"}, {"formula": "Na2Cd11", "space_group": "Pm-3", "share_of_atoms": 0.394, "formation_energy_eV_per_atom": -0.098, "structure_is_from": "the Materials Project"}, {"formula": "Ge", "share_of_atoms": 0.061}], "energy_above_that_mixture_meV_per_atom": 17}, "structure": {"cell": {"a": 4.694, "b": 7.07, "c": 8.103}, "sites": [["Na", "2a", 0, 0, 0], ["Na", "2b", 0, 0.5, 0.0689], ["Cd", "4d", 0, 0.2263, 0.3749], ["Ge", "4d", 0, 0.3123, 0.7048]], "relaxed_in": "r²SCAN", "before_relaxation": {"source": "a guess, made by putting other elements into another crystal's structure, and relaxing or resizing it with learned potentials", "space_group": "Imm2", "cell": {"a": 4.685, "b": 7.132, "c": 8.068}, "sites": [["Na", "2a", 0, 0, 0], ["Na", "2b", 0, 0.5, 0.0659], ["Cd", "4d", 0, 0.2268, 0.3716], ["Ge", "4d", 0, 0.3133, 0.7022]]}}, "notes_on_the_results": {"notes": ["Learned potentials relaxed some other structures of this formula and put them higher, and DFT didn't calculate them, so one may still be lower. The nearest is in space group P2_1/c, and is estimated to lie about 15 meV per atom higher.", "The relaxed crystal is itself among the listed phases, one built by analogy with a form of NaAuGe.", "No lower state came from starting with parallel spins.", "Its electrons could fill whole bands, but these overlap the next by at least 1.34 eV."]}, "run_times": {"relaxation_and_ground_state": ["The learned potential PET-MAD, first guess at the structure, which DFT may not use (6 atoms): 13 s on 4 vCPUs (Intel Xeon).", "r²SCAN single point, 5 runs (6 atoms): from 4 s (75 k-points, spin-polarised) to 11 s (648 k-points) on 4 vCPUs (AMD EPYC), summing to 39 s.", "r²SCAN relaxation (6 atoms, 288 k-points, 5 steps): 11 s on 4 vCPUs (AMD EPYC).", "r²SCAN single point with band energies (6 atoms, 360 k-points, bands at 249 k-points): 7 s on 16 vCPUs (AMD EPYC).", "Together these used 6.1 vCPU-minutes."]}}